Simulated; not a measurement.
{"formula": "FeCo3", "space_group": "Immm", "property": "Bader charges", "method": {"name": "r²SCAN, with Bader's analysis of the density", "program": "our DFT code", "known_error": "In our tests on over 100 crystals, our DFT code's and VASP's mean charges of an element differed by 0.01 e in the median, and by about 0.3 e at most, in perchlorates, where our DFT code's match a calculation with all the electrons."}, "notes": ["Sites are numbered by element in the order of the structure's list, and are given only where an element's atoms differ by 0.05 e or more.", "A Bader charge is not an oxidation state: in a salt it's usually smaller, and in an alloy it also counts how the atoms share the space.", "Our own script averages the atoms' charges, and gives any maximum of the density on a bond between two like atoms of a non-metal or metalloid to those atoms.", "Electrons between the atoms, as in an electride, count as an atom's unless the density has a maximum there.", "The remaining notes are on the crystal's structure and ground state.", "r²SCAN puts the magnetic metals Cr, Fe and Co too low in energy beside many of their compounds, so one that has been made can seem unstable, most of all where that element is among its competing phases.", "r²SCAN can give a metal moments that are too large, or that the real one lacks, and can choose the wrong order."], "structure": {"cell": {"a": 2.818, "b": 3.986, "c": 15.923}, "sites": [["Fe", "4i", 0, 0, 0.1258], ["Co", "2b", 0, 0.5, 0.5], ["Co", "2d", 0.5, 0, 0.5], ["Co", "4i", 0, 0, 0.376], ["Co", "4j", 0.5, 0, 0.2492]], "relaxed_in": "r²SCAN", "starting_structure": "a calculated one from the Alexandria database"}, "values": {"mean_charges_e": {"Fe": 0.26, "Co": -0.09}, "charges_of_unlike_sites_e": {"Co1": -0.12, "Co2": -0.01, "Co3": -0.12, "Co4": -0.07}, "mean_basin_volumes_Å3": {"Fe": 10.7, "Co": 11.3}}, "ground_state": {"method": "r²SCAN", "program": "our DFT code", "energy_above_hull_meV_per_atom": 9, "magnetic_order": "ferromagnetic"}, "run_times": {"this_property": ["Our DFT code, r²SCAN single point with Bader charges (8 atoms, 1,200 k-points, spin-polarised): 51 s on 16 vCPUs (AMD EPYC)."]}}